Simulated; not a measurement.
{"formula": "MgAlCrS4", "space_group": "Imma", "property": "electronic permittivity and Born charges", "method": {"name": "HSE06 perturbation theory, with the ions held, on the structure from r²SCAN, in its magnetic order", "program": "dft", "known_error": "In our tests of HSE06 on 15 magnetic insulators, beside four in which it gave no value or didn't finish, the electronic permittivity was typically 6% from the measured one, and no crystal's mean error was much over 10%, except in two compounds of Eu, whose values were 20 and 51% too high."}, "notes": ["The indices and the reflectance, at normal incidence, hold well below the gap and above the vibrations, and the polarisability is by Clausius and Mossotti's relation. A single permittivity is a mean over directions, and the single index and the reflectance follow from the mean electronic permittivity. The principal indices are listed lowest first, and the birefringence is their spread.", "Tensors have x along a and y in the plane of a and b, and a Born tensor is that of the atom at its site's listed position, with a row for each direction of the field. An element's sites are numbered in the structure's order.", "The structure's stability wasn't tested in HSE06.", "The remaining notes are on the crystal's structure and ground state.", "r²SCAN can choose the wrong magnetic order, or give one to a crystal that really has none."], "caution": "Some of these results are doubtful; see the notes after them.", "values": {"electronic_permittivity": 5.78, "refractive_index": 2.4, "principal_refractive_indices": [2.337, 2.397, 2.479], "birefringence": 0.141, "reflectance_below_the_gap": 0.17, "electronic_polarisability_Å3_per_formula_unit": 19.3, "electronic_permittivity_tensor": [[5.46, 0, 0], [0, 6.14, 0], [0, 0, 5.75]], "born_charges_e": [{"site": "Mg", "mean": 2.25, "tensor": [[2.46, 0, 0], [0, 2.03, 0], [0, 0, 2.26]]}, {"site": "Al", "mean": 3.01, "tensor": [[3.48, 0, 1.16], [0, 2.54, 0], [1.28, 0, 3.01]]}, {"site": "Cr", "mean": 2.13, "tensor": [[1.32, 0, 0], [0, 3.06, 0.85], [0, 0.74, 2.02]]}, {"site": "S1", "mean": -1.91, "tensor": [[-1.73, 0, 0], [0, -1.87, -0.07], [0, 0.19, -2.12]]}, {"site": "S2", "mean": -1.79, "tensor": [[-1.9, 0, 0.12], [0, -1.95, 0], [-0.16, 0, -1.52]]}]}, "structure": {"cell": {"a": 7.168, "b": 7.218, "c": 10.189}, "sites": [["Mg", "4e", 0, 0.25, 0.6266], ["Al", "4c", 0.25, 0.25, 0.25], ["Cr", "4a", 0, 0, 0], ["S", "8h", 0, 0.0246, 0.2379], ["S", "8i", 0.2263, 0.25, 0.013]], "relaxed_in": "r²SCAN", "starting_structure": "a calculated one from the Materials Project"}, "ground_state": {"method": "r²SCAN", "program": "dft", "energy_above_hull_meV_per_atom": 5, "magnetic_order": "antiferromagnetic"}, "notes_on_the_results": {"notes": ["Those differ slightly, which adds to the error of any difference between the runs, and can by itself fail a check.", "The field's first k-mesh was too coarse, so HSE06's response is from a finer one.", "The remaining notes are on the crystal's structure and ground state.", "Without a U, the gap in r²SCAN of a compound with moments on an open d shell can be several times too narrow."]}, "run_times": {"this_property": ["HSE06 single point (28 atoms, 8 k-points, spin-polarised): 28 s on 16 vCPUs (AMD EPYC).", "HSE06 DFPT permittivity and Born charges with their ground state (28 atoms, 8 k-points, spin-polarised): 43 min on 32 vCPUs (AMD EPYC).", "PBEsol+U single point (28 atoms, 24 k-points, spin-polarised): 17 s on 4 vCPUs (AMD EPYC).", "PBEsol+U single point (28 atoms, 90 k-points, spin-polarised): 15 s on 16 vCPUs (AMD EPYC).", "PBEsol+U single point with band energies, 2 runs (28 atoms, 90 k-points, spin-polarised): 14 s (bands at 8 k-points) and 32 s (bands at 43 k-points) on 16 vCPUs (AMD EPYC).", "PBEsol+U DFPT permittivity and Born charges with their ground state (28 atoms, 8 k-points, spin-polarised): 2.1 min on 16 vCPUs (AMD EPYC).", "PBEsol+U DFPT permittivity and Born charges with their ground state (28 atoms, 36 k-points, further k-points of its own for the field's response, spin-polarised): 67 s on 16 vCPUs (AMD EPYC).", "HSE06 DFPT permittivity and Born charges with their ground state (28 atoms, 32 k-points, further k-points of its own for the field's response, spin-polarised): 13 min on 32 vCPUs (AMD EPYC).", "Together these used 31 vCPU-hours."]}}